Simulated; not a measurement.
{"molecule": "Y(OH)2", "what": "How dihydroxoyttrium ionises, takes up an electron and breaks into ions, in the gas", "formula": "H2O2Y", "ligands": {"OH": "hydroxo"}, "about": "Each species is calculated as one molecule in vacuum, in its lowest form found. Molecules are chosen to fill series, and some have never been made.", "series": ["The ions of M(OH)2, in the gas", "The ions of YX2, in the gas", "The ions of Y(OH)ₙ, in the gas", "Ions by the loss of OH from M(OH)2, in the gas", "Ions by the loss of X from YX2, in the gas", "Ions by the loss of OH from Y(OH)ₙ, in the gas"], "method": {"program": "PySCF 2.15.1, with density fitting. Our own code converges most of its orbitals, by direct minimisation, moves the atoms, and does some of its sums in a faster order.", "structures": "Relaxed in ωB97X-D3(BJ) and def2-TZVP (def2-SVP on C and H past 12 atoms), with core potentials beyond Kr, and with diffuse s and p functions for an anion. Differences of its forces gave the harmonic vibrations. Hirshfeld's charges and spins rest on spherical, spin-restricted Hartree–Fock atoms in their ground configurations, with fractional fillings.", "search": "A neutral's shapes, conformers and spins were searched with the learned potential OrbMol-v2, and then with DFT. Each ion was relaxed in its likely spins, first in def2-SVP, from the neutral's structure, from forms that the potential proposed and, with up to 8 atoms, from stretched and bent ones. It's the lowest form that any start reached, even if its bonds changed. Other isomers weren't searched for, and may lie lower.", "energies": "Differences of single points on those structures, with all electrons and scalar relativity (X2C), in x2c-TZVPPall with diffuse s, p and d functions (on H, x2c-TZVPall with a diffuse s). Each electronic state is the lowest found in ωB97X-D3(BJ), and the other methods start from it. Open shells are unrestricted, and so is a singlet where that was found to lower it. The main method is ωB97M-V, whose VV10 term is added after convergence, and B2GP-PLYP is a double hybrid. Each species has the spin that is lowest in ωB97M-V, unless all three other functionals put another lower. PBE0, and r²SCAN more so, tend to spread a hole or an extra electron too widely, which makes such ions too stable. An anion counts only if it holds its electron, in ωB97M-V and at its own structure, since the energy of one that doesn't depends on the basis.", "CCSD(T)": "On BHandHLYP's determinant of the same state, in x2c-QZVPPall with diffuse s to f functions (on H, x2c-TZVPPall with diffuse s and p). The empty orbitals are cut to the natural ones with fillings over about 10⁻⁴, and MP2 adds the rest. The valence is correlated, with the outer core of groups 1 to 12 and the filled d shell of groups 13 and 14. It isn't extrapolated to a complete basis.", "shared_terms": "Every method's value includes the same spin–orbit shift, from two-component X2C with Boettger's screening, in a split-valence basis, with 30% exact and 70% non-collinear Slater exchange, whose spin part is scaled where a transition metal's spin would otherwise change. In tests that scaling itself lowered a state by up to 0.14 eV (2% of an ionisation energy), and which states had it isn't recorded. The shift can also miss much of a degenerate level's lowering, which matters most in small radicals of heavy metals. Adiabatic values and thresholds are for 0 K, with the same unscaled zero-point energies. Vertical ones have none. An affinity is positive where the anion lies below the neutral.", "neutrals_whose_search_was_refined_in_PBE0-D3(BJ)_in_dft": ["Y(OH)2", "OH"]}, "checks_against_measurements": ["On 24 measured vertical ionisation energies of transition metals' compounds (d⁰ and d¹⁰ halides and oxides, metallocenes and two carbonyls), ωB97M-V is off by a mean of 0.22 eV (2.3%), which passes the limit of 5% that was set beforehand, as do its trends. It had no case like this one, so this counts as unchecked.", "On 23 measured adiabatic ionisation energies of transition metals' compounds (small oxides, carbonyls, Cp compounds and three monofluorides), ωB97M-V is off by a mean of 0.22 eV (2.9%), which passes the limit of 5% that was set beforehand, as do its trends. It had no case like this one, so this counts as unchecked.", "On 36 measured adiabatic electron affinities of transition metals' compounds (mostly oxides and carbonyls, with only two halides), ωB97M-V is off by a mean of 0.20 eV (9.8%), which passes the limit of 12% that was set beforehand, as do its trends. It had no case like this one, so this counts as unchecked.", "On 14 measured vertical detachment energies (two thirds of them of metal halides' closed-shell anions), ωB97M-V is off by a mean of 0.13 eV (2.7%), but that is too few to judge. It gave no value for 1 more. Its mean signed error is -2.0%, and its largest is 0.22 eV. Its differences between related molecules are 17% off, and 5 of the 5 that are clearly not zero have the right sign. The other methods' mean errors are PBE0-D3(BJ) 11.1% on 14, r²SCAN-D4 15.0% on 14, B2GP-PLYP-D3(BJ) 5.4% on 14, CCSD(T) 1.2% on 14.", "On 16 measured thresholds of dissociative ionisation (of halomethanes, three hydrides and three carbonyls), ωB97M-V is off by a mean of 0.25 eV (2.1%), which passes the limit of 3% that was set beforehand, as do its trends. It had no case like this one, so this counts as unchecked.", "Vertical affinities and the other thresholds have no check of their own."], "check_of_the_search": "120 of these molecules, of up to 25 atoms, were drawn at random and calculated again from other starts, with twice the search. Of 63 main-group ones, 59 kept their ionisation energies and adiabatic affinity within 0.05 eV (about 0.5% of an ionisation energy), and in 1 a value changed by over 0.2 eV or only one search found the ion. Of 57 with a transition metal, 54 kept their ionisation energies and adiabatic affinity within 0.05 eV (about 0.5% of an ionisation energy), and in none a value changed by over 0.2 eV or only one search found the ion.", "check_in_a_second_code": "Psi4 1.11 repeated ωB97M-V's single points for 56 small molecules drawn at random, from its own first guess and with no search for the electronic state. Of 99 adiabatic ionisation energies and affinities, 88 agree within 0.02 eV (about 0.2% of an ionisation energy, or 1% of an affinity), and 9 differ by over 0.1 eV. In 8 of those Psi4's total energies are the higher, as they would be if it stopped in a higher state. The median difference is 0.3 meV. ", "ionisation": {"vertical_ionisation_energy": {"eV": {"ωB97M-V": 5.64, "PBE0-D3(BJ)": 5.75, "r²SCAN-D4": 5.68, "B2GP-PLYP-D3(BJ)": 5.74, "CCSD(T)": 5.76}, "agreement": "They agree on its sign, and span 0.12 eV (2% of ωB97M-V's).", "of_which_eV": {"spin–orbit": 0.0}}, "adiabatic_ionisation_energy": {"eV": {"ωB97M-V": 5.58, "PBE0-D3(BJ)": 5.65, "r²SCAN-D4": 5.6, "B2GP-PLYP-D3(BJ)": 5.69, "CCSD(T)": 5.71}, "agreement": "They agree on its sign, and span 0.13 eV (2% of ωB97M-V's).", "of_which_eV": {"zero-point": 0.03, "spin–orbit": 0.0}}, "the_ion's_relaxation_from_the_neutral's_structure_in_ωB97M-V_eV": -0.1, "the_orbital_that_is_emptied_in_ωB97M-V": {"percent_on": {"Y 5s": 72, "Y 4d": 13, "beyond the free atoms' filled and partly filled shells": 13}, "rms_radius_Å": 2.1, "without_that_electron_it_is_a": "singlet"}}, "attachment": {"vertical_electron_affinity": {"eV": {"ωB97M-V": 0.69, "PBE0-D3(BJ)": 0.62, "r²SCAN-D4": 0.52, "B2GP-PLYP-D3(BJ)": 0.67, "CCSD(T)": 0.84}, "agreement": "They agree on its sign, and span 0.32 eV (46% of ωB97M-V's).", "of_which_eV": {"spin–orbit": 0.0}}, "adiabatic_electron_affinity": {"eV": {"ωB97M-V": 0.75, "PBE0-D3(BJ)": 0.66, "r²SCAN-D4": 0.57, "B2GP-PLYP-D3(BJ)": 0.73, "CCSD(T)": 0.91}, "agreement": "They agree on its sign, and span 0.34 eV (45% of ωB97M-V's).", "of_which_eV": {"zero-point": 0.05, "spin–orbit": 0.0}}, "anion's_vertical_detachment_energy": {"eV": {"ωB97M-V": 0.75, "PBE0-D3(BJ)": 0.68, "r²SCAN-D4": 0.57, "B2GP-PLYP-D3(BJ)": 0.73, "CCSD(T)": 0.91}, "agreement": "They agree on its sign, and span 0.34 eV (45% of ωB97M-V's).", "of_which_eV": {"spin–orbit": 0.0}}, "the_ion's_relaxation_from_the_neutral's_structure_in_ωB97M-V_eV": -0.02, "the_extra_electron's_orbital_in_the_relaxed_anion_in_ωB97M-V": {"percent_on": {"Y 5s": 71, "Y 4d": 9, "beyond the free atoms' filled and partly filled shells": 18}, "rms_radius_Å": 2.8, "without_that_electron_it_is_a": "doublet"}}, "breaking": {"a_threshold_is": "The least energy that an electron has to bring, for two parts at rest in their lowest forms. An ion can appear later than that, since no barrier or rate of breaking is calculated, and attachment happens only at the molecule's resonances, which aren't calculated either. A negative threshold means that the step gives out energy. To break a bond into neutrals or an ion pair, an electron usually has to excite the molecule first, which can take several eV more than the energy given. Only the breaks that are listed were calculated, and another, such as one within a ligand or the loss of H2 or HX, may need less.", "breaks": [{"parts": [{"species": "Y(OH)", "name": "hydroxoyttrium", "spins": {"Y(OH)": "singlet", "Y(OH)⁺": "doublet"}, "in_ωB97M-V_eV": {"adiabatic ionisation energy": 6.19}, "notes": ["The lowest form found of Y(OH)⁻ doesn't hold its electron in ωB97M-V."]}, {"species": "OH", "name": "hydroxyl radical", "spins": {"OH": "doublet", "OH⁺": "triplet", "OH⁻": "singlet"}, "in_ωB97M-V_eV": {"adiabatic ionisation energy": 12.98, "adiabatic electron affinity": 1.7}}], "thresholds": [{"bond dissociation energy at 0 K": "Y(OH)2 → Y(OH) + OH", "eV": {"ωB97M-V": 4.85, "PBE0-D3(BJ)": 5.0, "r²SCAN-D4": 5.26, "B2GP-PLYP-D3(BJ)": 4.95, "CCSD(T)": 4.86}, "agreement": "They agree on its sign, and span 0.41 eV (8% of ωB97M-V's).", "of_which_eV": {"zero-point": -0.11, "spin–orbit": 0.0}}, {"dissociative ionisation": "e⁻ + Y(OH)2 → Y(OH)⁺ + OH + 2 e⁻", "eV": {"ωB97M-V": 11.04, "PBE0-D3(BJ)": 10.99, "r²SCAN-D4": 11.06, "B2GP-PLYP-D3(BJ)": 11.05, "CCSD(T)": 11.1}, "agreement": "They agree on its sign, and span 0.11 eV (1% of ωB97M-V's).", "of_which_eV": {"zero-point": -0.09, "spin–orbit": 0.0}, "dissociation_energy_of_Y(OH)2⁺_into_these_in_ωB97M-V_eV": 5.46}, {"dissociative ionisation": "e⁻ + Y(OH)2 → Y(OH) + OH⁺ + 2 e⁻", "eV": {"ωB97M-V": 17.82, "PBE0-D3(BJ)": 17.96, "r²SCAN-D4": 18.25, "B2GP-PLYP-D3(BJ)": 17.88, "CCSD(T)": 17.78}, "agreement": "They agree on its sign, and span 0.47 eV (3% of ωB97M-V's).", "of_which_eV": {"zero-point": -0.15, "spin–orbit": 0.0}, "dissociation_energy_of_Y(OH)2⁺_into_these_in_ωB97M-V_eV": 12.24}, {"dissociative attachment": "e⁻ + Y(OH)2 → Y(OH) + OH⁻", "eV": {"ωB97M-V": 3.14, "PBE0-D3(BJ)": 3.43, "r²SCAN-D4": 3.64, "B2GP-PLYP-D3(BJ)": 3.21, "CCSD(T)": 3.08}, "agreement": "They agree on its sign, and span 0.56 eV (18% of ωB97M-V's).", "of_which_eV": {"zero-point": -0.11, "spin–orbit": 0.0}, "dissociation_energy_of_Y(OH)2⁻_into_these_in_ωB97M-V_eV": 3.9}, {"ion pair": "e⁻ + Y(OH)2 → Y(OH)⁺ + OH⁻ + e⁻", "eV": {"ωB97M-V": 9.33, "PBE0-D3(BJ)": 9.41, "r²SCAN-D4": 9.45, "B2GP-PLYP-D3(BJ)": 9.32, "CCSD(T)": 9.33}, "agreement": "They agree on its sign, and span 0.13 eV (1% of ωB97M-V's).", "of_which_eV": {"zero-point": -0.09, "spin–orbit": 0.0}}]}], "notes": ["In ωB97M-V the lowest dissociative ionisation here is e⁻ + Y(OH)2 → Y(OH)⁺ + OH + 2 e⁻, at 11.04 eV. It's the lowest in the other methods too."]}, "structures": [{"species": "Y(OH)2", "spin": "doublet", "⟨S²⟩_in_ωB97M-V": 0.75, "in_ωB97X-D3(BJ)": {"parts": [{"part": "Y", "count": 1, "Hirshfeld_charge_e": 0.61, "Hirshfeld_spin": 0.97}, {"part": "OH", "count": 2, "distances_Å": {"Y–O": 2.004}, "Hirshfeld_charge_e": -0.31, "Hirshfeld_spin": 0.01}], "angles_degrees": {"O–Y–O": [122]}, "zero_point_energy_eV": 0.673, "harmonic_wavenumbers_cm⁻¹": "117 318 372 387 389 625 642 4002 4004", "atoms_Å": "Y 0.000 0.000 0.000; O -0.432 -0.276 -1.937; H -0.833 -0.488 -2.776; O -1.284 -0.511 1.451; H -2.020 -0.822 1.970"}}, {"species": "Y(OH)2⁺", "spin": "singlet", "starts_relaxed": {"by the learned potential": 26, "by DFT": 5}, "in_ωB97X-D3(BJ)": {"parts": [{"part": "Y", "count": 1, "Hirshfeld_charge_e": 1.42}, {"part": "OH", "count": 2, "distances_Å": {"Y–O": 1.945}, "Hirshfeld_charge_e": -0.21}], "angles_degrees": {"O–Y–O": [118]}, "zero_point_energy_eV": 0.707, "harmonic_wavenumbers_cm⁻¹": "138 426 496 510 521 713 734 3932 3939", "atoms_Å": "Y 0.000 0.000 0.000; O -0.797 -0.185 -1.764; H -1.375 -0.351 -2.510; O -1.088 -0.452 1.547; H -1.782 -0.725 2.150"}}, {"species": "Y(OH)2⁻", "spin": "singlet", "spins_relaxed": ["singlet", "triplet"], "starts_relaxed": {"by the learned potential": 44, "by DFT": 10}, "in_ωB97X-D3(BJ)": {"parts": [{"part": "Y", "count": 1, "Hirshfeld_charge_e": -0.26}, {"part": "OH", "count": 2, "distances_Å": {"Y–O": 2.04}, "Hirshfeld_charge_e": -0.37}], "angles_degrees": {"O–Y–O": [119]}, "zero_point_energy_eV": 0.626, "harmonic_wavenumbers_cm⁻¹": "100 144 214 230 241 558 573 4019 4020", "atoms_Å": "Y 0.000 0.000 0.000; O -1.148 1.587 -0.571; H -1.657 2.287 -0.966; O 0.871 -1.165 -1.432; H 1.190 -1.589 -2.222"}}], "run_times": ["ωB97X-D3(BJ) relaxations of a neutral species, with its vibrations, and its single points in four functionals and with spin–orbit coupling, and its ions at that structure, its Hartree–Fock orbitals and its dipole in small fields, in PySCF, 3 runs (2 to 5 atoms): 21 to 318 s each on 4 vCPUs (AMD EPYC).", "CCSD(T) in a quadruple-zeta basis, in PySCF, 3 runs (5 atoms): 34 to 281 s each on 8 vCPUs (AMD EPYC, Intel Xeon).", "search over the ions' shapes, conformers and spins, with the learned potential OrbMol-v2, 2 runs (3 to 5 atoms): 14 to 28 s each on 4 vCPUs (AMD EPYC).", "ωB97X-D3(BJ) relaxations of a cation, with its vibrations, and its single points in four functionals and with spin–orbit coupling, in PySCF, 3 runs (2 to 5 atoms): 16 to 156 s each on 4 vCPUs (AMD EPYC).", "ωB97X-D3(BJ) relaxations of an anion, with its vibrations, and its single points in four functionals and with spin–orbit coupling, in PySCF, 2 runs (2 to 5 atoms): 16 to 291 s each on 4 vCPUs (AMD EPYC).", "search over shapes, conformers and spins, with the learned potential OrbMol-v2 (3 atoms): 11 s on 4 vCPUs (AMD EPYC).", "CCSD(T) in a quadruple-zeta basis, in PySCF, 5 runs (2 to 3 atoms): 8 to 42 s each on 4 vCPUs (AMD EPYC).", "ωB97X-D3(BJ) relaxations of an anion, in PySCF (3 atoms): 123 s on 4 vCPUs (AMD EPYC)."]}